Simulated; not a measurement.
{"formula": "LaInGaSn", "space_group": "Pmmm", "property": "Mössbauer parameters", "of": {"nucleus": "119Sn"}, "method": {"name": "r²SCAN", "program": "dft", "known_error": "In our tests its isomer shifts missed 27 measured ones by 0.12 mm/s on average, and its splittings were typically a quarter off, and too large for tin(II)."}, "notes": ["The parameters are for atoms at rest. Velocities are for the γ ray of 23.87 keV. The splitting has the sign of eQVzz, for the excited level's tabulated quadrupole moment Q of −132 mb (Stone, IAEA, INDC(NDS)-0833, 2021).", "The isomer shift is against CaSnO₃ or SnO₂, from the density at the nucleus by a straight line that is fitted to the measured shifts of 27 sites. How well it ranks similar crystals hasn't been tested.", "Spin–orbit coupling is left out, which can move the gradients at and beside In and Sn. In our tests it moved some heavy elements' by next to nothing, and Bi's in Bi₂Se₃ by over half."], "values": {"sites": {"Sn": {"isomer_shift_mm_per_s": 2.28, "quadrupole_splitting_mm_per_s": -1.44, "Vzz_1e21_V_per_m2": 17.4, "asymmetry": 0.05, "Vzz_axis": "along b"}}}, "structure": {"cell": {"a": 4.523, "b": 4.647, "c": 4.872}, "sites": [["La", "1a", 0, 0, 0], ["In", "1g", 0, 0.5, 0.5], ["Ga", "1f", 0.5, 0.5, 0], ["Sn", "1d", 0.5, 0, 0.5]], "relaxed_in": "r²SCAN", "starting_structure": "a calculated one from the Alexandria database"}, "ground_state": {"method": "r²SCAN", "program": "dft", "energy_above_hull_meV_per_atom": 70, "magnetic_order": "none"}, "notes_on_the_results": {"notes": ["By Löwdin's projections, Sn's valence shell holds 1.38 s and 2.51 p electrons, of which the p orbital along the axis of Vzz holds 0.72 electrons, and the two across it 0.89 each on average. These counts move charge from anions to cations, so they compare only between sites with like neighbours, and to about 0.03 electron. In our tests an imbalance of under 0.2 electron followed the gradient poorly. In a few test crystals an s electron was worth about +3.6 mm/s of shift, and a p electron −0.4."]}, "run_times": {"this_property": ["r²SCAN single point with electric field gradients, 2 runs (4 atoms): 14 s (3,744 k-points) and 26 s (9,792 k-points) on 16 vCPUs (AMD EPYC).", "r²SCAN single point (4 atoms, 1,960 k-points): 34 s on 4 vCPUs (AMD EPYC).", "Together these used 13 vCPU-minutes."]}}